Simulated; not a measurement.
{"formula": "BaB2S4", "space_group": "Cccm", "property": "electric field gradients and quadrupole couplings", "method": {"name": "r²SCAN", "program": "dft", "known_error": "In our tests on 74 crystals, 83 quadrupole couplings of various elements lay typically 10% from the measured ones, and within 25% four times in five, though small ones can be far off."}, "notes": ["The gradients are for atoms at rest. Vzz is the tensor's principal value of largest size. A coupling is the size of eQVzz/h, for the isotope's tabulated quadrupole moment Q (Stone, IAEA, INDC(NDS)-0833, 2021). A site's number counts its element's sites in the structure's order.", "The remaining notes are on the crystal's structure and ground state.", "The gap in r²SCAN is typically 20 to 30% too narrow, by our tests."], "caution": "The crystal's structure or ground state is in some doubt; see the notes after the results.", "values": {"sites": {"Ba": {"Vzz_1e21_V_per_m2": 9.75, "asymmetry": 0.02, "isotope": "137Ba", "quadrupole_coupling_size_MHz": 55.7, "highest_NQR_line_MHz": 27.8}, "B": {"Vzz_1e21_V_per_m2": -0.121, "asymmetry": 0.11, "Vzz_axis": "at 53° to its shortest bond (to S)", "isotope": "11B", "quadrupole_coupling_size_MHz": 0.119, "highest_NQR_line_MHz": 0.06}, "S1": {"Vzz_1e21_V_per_m2": -11.3, "asymmetry": 0.78, "isotope": "33S", "quadrupole_coupling_size_MHz": 19.0, "highest_NQR_line_MHz": 10.4}, "S2": {"Vzz_1e21_V_per_m2": -11.4, "asymmetry": 0.77, "isotope": "33S", "quadrupole_coupling_size_MHz": 19.1, "highest_NQR_line_MHz": 10.5}}}, "structure": {"cell": {"a": 5.219, "b": 10.753, "c": 10.772}, "sites": [["Ba", "4a", 0, 0, 0.25], ["B", "8l", 0.0001, 0.252, 0], ["S", "8k", 0.25, 0.25, 0.133], ["S", "8l", 0.2481, 0.8832, 0]], "relaxed_in": "r²SCAN", "starting_structure": "a calculated one from the Alexandria database"}, "ground_state": {"method": "r²SCAN", "program": "dft", "energy_above_hull_meV_per_atom": 30, "magnetic_order": "none"}, "notes_on_the_results": {"notes": ["Among the atoms of B, Vzz lies along 2 different directions.", "By Löwdin's projections, B's p orbital along the axis of Vzz holds 0.73 electrons, and the two across it 0.76 each on average. These counts move charge from anions to cations, so they compare only between sites with like neighbours, and to about 0.03 electron. In our tests an imbalance of under 0.2 electron followed the gradient poorly.", "The remaining notes are on the crystal's structure and ground state.", "The crystal lies 30 meV per atom above another structure of this formula, a measured one (COD 1510637) in space group Cc."]}, "run_times": {"this_property": ["r²SCAN single point with electric field gradients (14 atoms, 144 k-points): 13 s on 4 vCPUs (AMD EPYC).", "r²SCAN single point (14 atoms, 144 k-points): 18 s on 4 vCPUs (AMD EPYC).", "Together these used 2.1 vCPU-minutes."]}}